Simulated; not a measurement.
{"formula": "SbSeI", "space_group": "Pnma", "property": "relaxed structure and ground state", "method": {"name": "optB86b-vdW", "program": "VASP 6.6.1", "in_general": "The crystal is relaxed with density functional theory in VASP, a plane-wave PAW code, using optB86b-vdW, a nonlocal van der Waals functional, with spin. DFT starts from a learned potential's guess (PET-MAD or PET-OMat) where that lies near the starting structure, and from the starting structure too where the guess goes far. A few collinear magnetic orders are tried wherever a moment survives, and the relaxation keeps the starting symmetry unless such an order lowers it. All this is at 0 K, for perfectly ordered crystals, without zero-point energy, spin–orbit coupling or a Hubbard U. VASP gives the energies, forces and stresses, and our own optimiser moves the atoms and the cell, with the stress corrected for the finite cutoff.", "caveats": ["Spin–orbit coupling, which is left out, may narrow this gap. In our tests on 207 iodides, pooled over methods from PBE and r²SCAN to hybrids and G₀W₀, it took 0.2 eV off the gap in the median, and up to 0.5."]}, "structure": {"cell": {"a": 8.725, "b": 4.138, "c": 10.532}, "sites": [["Sb", "4c", 0.1208, 0.25, 0.1285], ["Se", "4c", 0.332, 0.25, 0.4516], ["I", "4c", 0.0171, 0.25, 0.6737]], "relaxed_in": "optB86b-vdW", "starting_structure": "a measured one from the Crystallography Open Database", "before_relaxation": {"space_group": "Pnma", "cell": {"a": 8.698, "b": 4.127, "c": 10.412}, "sites": [["Sb", "4c", 0.1183, 0.25, 0.1285], ["Se", "4c", 0.3346, 0.25, 0.4518], ["I", "4c", 0.0156, 0.25, 0.6735]]}}, "values": {"volume_Å3_per_atom": 31.69, "density_g_per_cm3": 5.72, "formation_energy_eV_per_atom": -0.326, "band_gap_eV": 1.27, "least_direct_gap_eV": 1.32, "magnetic_order": "none"}, "measured": ["Measured at an unlisted temperature: a = 8.698 Å, b = 4.127 Å and c = 10.412 Å (Ibanez et al., Journal of Solid State Chemistry, 1983; COD 1008204). The relaxed volume is 1.7% larger. In the measured cell, the relaxed fractional coordinates put every atom within 0.03 Å of its measured place."], "notes_on_the_results": {"notes": ["Relaxed SbSeI: space group Pnma, 12 atoms in the primitive cell, 31.69 Å³ per atom, 5.72 g/cm³", "Neighbours: Sb has 3 Se (1 at 2.66 and 2 at 2.81 Å) and 4 I (2 at 3.17 and 2 at 3.81 Å) [1 more Se at 3.87 Å]. Se has 3 Sb (1 at 2.66 and 2 at 2.81 Å). I has 4 Sb (2 at 3.17 and 2 at 3.81 Å, the nearest two 81° apart).", "The strongest bonds, judged by their lengths, form chains, and the shortest contact between those is Se–I at 3.61 Å.", "Formation energy: −0.326 eV per atom, from rhombohedral Sb (space group R-3m), trigonal Se (space group P3_121) and solid I₂ (space group Cmce).", "Magnetism: no moments survive from a start with parallel spins.", "Band gap (optB86b-vdW): 1.27 eV, indirect, from a point near k = (0, 0, 0.44) to a point near k = (0.3, 0, 0.39). At their nearest, the two edges' k-points lie 0.22 Å⁻¹ apart. The least direct gap is 1.32 eV, at a point near k = (0.28, 0, 0.36). Spin–orbit coupling, which is left out, may narrow this gap. In our tests on 207 iodides, pooled over methods from PBE and r²SCAN to hybrids and G₀W₀, it took 0.2 eV off the gap in the median, and up to 0.5. Here k is in the reciprocal axes of the conventional cell."]}, "run_times": {"this_calculation": ["VASP, optB86b-vdW single point (12 atoms, 12 k-points, spin-polarised, light settings): 2.0 min on 16 vCPUs (AMD EPYC).", "The learned potential PET-OMat, finite-difference Hessian to precondition DFT's relaxation, 2 runs (12 atoms): 11 to 12 s each on 4 vCPUs (Intel Xeon).", "VASP, optB86b-vdW relaxation, 2 runs (12 atoms): 4.1 min (60 k-points, 3 steps) and 7.0 min (12 k-points, 7 steps) on 16 vCPUs (AMD EPYC).", "VASP, optB86b-vdW single point with band energies (12 atoms, 36 k-points, bands at 203 k-points): 9.3 min on 16 vCPUs (Intel Xeon).", "Together these used 6.0 vCPU-hours."]}}